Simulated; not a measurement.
{"formula": "TbN", "space_group": "Fm-3m", "property": "relaxed structure and ground state", "method": {"name": "rVV10", "program": "VASP 6.6.1", "in_general": "The crystal is relaxed with density functional theory in VASP, a plane-wave PAW code, using rVV10, a nonlocal van der Waals functional, with spin. DFT starts from a learned potential's guess (PET-MAD or PET-OMat) where that lies near the starting structure, and from the starting structure too where the guess goes far. A few collinear magnetic orders are tried wherever a moment survives, and the relaxation keeps the starting symmetry unless such an order lowers it. All this is at 0 K, for perfectly ordered crystals, without zero-point energy, spin–orbit coupling or a Hubbard U. VASP gives the energies, forces and stresses, and our own optimiser moves the atoms and the cell, with the stress corrected for the finite cutoff.", "caveats": ["Holding 4f in the core can leave false steps in formation energy against La and Lu, which keep it in the valence. We haven't measured them in rVV10. A frozen 4f shell overstates the lanthanides' contraction. In our r²SCAN tests against measured cells, insulators' volumes were typically 2% too large with Pr or Nd and 1 to 2% too small with Dy to Tm, against 0.5% too large with Y, La or Lu.", "Our PAW files hold the 4f electrons of Tb in the core, as those of a trivalent ion, so its 4f moments and levels are left out unless a method treats that shell by name."]}, "notes": ["Tb is calculated as trivalent, with its 4f electrons held in the core, so their moment and levels are left out.", "Holding 4f in the core can leave false steps in formation energy against La and Lu, which keep it in the valence. We haven't measured them in rVV10. A frozen 4f shell overstates the lanthanides' contraction. In our r²SCAN tests against measured cells, insulators' volumes were typically 2% too large with Pr or Nd and 1 to 2% too small with Dy to Tm, against 0.5% too large with Y, La or Lu."], "values": {"volume_Å3_per_atom": 15.41, "density_g_per_cm3": 9.32, "formation_energy_eV_per_atom": -1.757, "band_gap_eV": 0.06, "least_direct_gap_eV": 0.36, "magnetic_order_without_4f_moments": "none"}, "structure": {"cell": {"a": 4.977}, "sites": [["Tb", "4a", 0, 0, 0], ["N", "4b", 0.5, 0.5, 0.5]], "relaxed_in": "rVV10", "starting_structure": "a measured one from the Crystallography Open Database", "before_relaxation": {"space_group": "Fm-3m", "cell": {"a": 4.933}, "sites": [["Tb", "4a", 0, 0, 0], ["N", "4b", 0.5, 0.5, 0.5]]}}, "measured": ["Measured at an unlisted temperature: a = 4.933 Å (Wyckoff, Crystal Structures, volume 1, 1963; COD 9008735). The relaxed volume is 2.7% larger."], "notes_on_the_results": {"notes": ["Relaxed TbN: space group Fm-3m, 2 atoms in the primitive cell, 15.41 Å³ per atom, 9.32 g/cm³", "Neighbours: Tb has 6 N at 2.49 Å and 12 Tb at 3.52 Å [TbN₆ octahedron]. N has 6 Tb at 2.49 Å.", "Formation energy: −1.757 eV per atom, from hcp Tb (space group P6_3/mmc) and N₂ molecules.", "Magnetism: no moments. No lower state came from starting with parallel spins. Tb's 4f moment is left out, since its 4f electrons are held in the core.", "Band gap (rVV10): 0.06 eV, indirect, from Γ to X. The least direct gap is 0.36 eV, at X."]}, "run_times": {"this_calculation": ["VASP, rVV10 single point, 3 runs (2 atoms, light settings): from 14 s (11×11×11 k-mesh) to 2.3 min (6×6×6 k-mesh, spin-polarised) on 16 vCPUs, summing to 2.9 min.", "The learned potential PET-OMat, finite-difference Hessian to precondition DFT's relaxation, 2 runs (2 atoms): 11 s each on 4 vCPUs (Intel Xeon).", "VASP, rVV10 relaxation, 2 runs (2 atoms, 3 steps): 40 s (12×12×12 k-mesh) and 42 s (15×15×15 k-mesh) on 16 vCPUs (Intel Xeon).", "VASP, rVV10 single point with band energies (2 atoms, 11×11×11 k-mesh, bands at 149 k-points): 3.1 min on 16 vCPUs (AMD EPYC).", "Together these used 2.0 vCPU-hours."]}}